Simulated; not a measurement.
{"film": "amorphous In–Ga–Zn oxide (In:Ga:Zn = 1:1:4)", "defect": "an oxygen vacancy", "series": "Oxygen vacancies in amorphous In–Ga–Zn oxide (In:Ga:Zn = 1:1:4), from site to site", "method": "Plane-wave PAW DFT in our DFT code, at the one k-point (¼, ¼, ¼) and at the film's own fixed lattice. r²SCAN found the structures, with the middle of a smooth cutoff at 330 eV in the searches and then at 540 eV. HSE06, DD-PBE0 and HISS are single points at those structures, at 510 eV. DD-PBE0 has 1/ε∞ = 0.272 of exact exchange, by the film's calculated ε∞, and HISS is a double range-separated hybrid. An even number of electrons was relaxed without spin, and then tested for a lower magnetic state in r²SCAN, but in the hybrids only at saddles with a narrow gap. \"HSE06, relaxed\" is no single point, but has each structure converged again in HSE06. At each charge DFT relaxed starting structures about the site, and for a full shell that stayed there a learned potential proposed more. The lowest form at the site was taken, which needn't be the lowest in the cell. Where hops were searched, it then settled, step by step, into any lower minimum that it reaches with its electrons kept, either over less than 0.2 eV or, if that minimum is no hop away, by a way no higher than its lowest hop. Values are for the settled form unless they say otherwise. A vacancy lies at that O site of the perfect film which is left over when all O are matched to those by the least movement, so it can move while trapped electrons stay on some of the same metals. An ionised one often settles at another site, and its main level then includes that move. Annealing, which wasn't done, would let an ionised one find lower sites and the glass close up further about it, and so raise its levels. A formation energy has the Fermi level at the conduction edge, counts O from ½O₂ and H from ½H₂ at rest, and has Kumagai and Oba's correction for a charge's images. A level (q/q′) is the Fermi level at which those charges tie. Levels are counted from the same method's conduction edge in the perfect cell, with its atoms at rest, so a negative one is in the gap and a positive one in the band. That edge is at Γ, from a 2×2×2 mesh. Electrons that spread over more than a quarter of the atoms are the band's, and give no value. Atoms' shares and charges, lengths and harmonic wavenumbers are r²SCAN's. A free energy adds the ideal gas and three modes for each atom that comes or goes, and no other change in the film's vibrations or edges. To see whether the glass itself had relaxed, each full shell's form was undone, with any missing O put back in the best of up to 25 holes. A form one hop away wasn't, and may include such a gain. It's the end of one of the lowest few hops, and others may end lower. In, Ga and Zn count as bonded to O within 2.65, 2.35 and 2.5 Å, and to H within 2.45, 2.2 and 2.25. A bond to O is broken or made if it passes that by 0.15 Å on both sides. Coordinates are in Å from the O, the vacant site, the H or the middle of two H.", "film's_making": "The film is modelled by 6 cubic, periodic and stoichiometric cells of 156 atoms, with no surface and no hydrogen of their own. A learned potential cooled each from a melt, at 10 K/ps from 1,900 to 700 K, at no pressure. 2 more of this film's cells were dropped for beginning to crystallise. r²SCAN relaxed the cells to zero pressure, though a cube keeps a shear stress of about 1 GPa, and aged them: it put a vacancy (neutral, and +2) or a proton at each O, or a hydride beside each metal atom, relaxed, undid that and relaxed again, and kept any form that was over 0.04 eV lower with no O–O or metal–metal bond. A wider search can still find lower ones. A sputtered or ALD film isn't made so, and its structure may differ.", "known_errors": "At 34 sites r²SCAN's search was repeated with twice the effort and another seed. Of their 60 forms, 49 kept their energy within 0.05 eV. Seven came out lower, by up to 0.4 eV (about 30% of r²SCAN's gap), and four higher, by up to 0.75. Forms in five compositions were relaxed again in cells eight times as large, in r²SCAN at the lower cutoff and with no new search. Some bare vacancies then gave their electrons to the band, and fell by 0.4 to 1.5 eV (30% of r²SCAN's gap or more), so the small cell can hold forms that a film wouldn't. They were all three neutral ones whose filled level lay within 0.3 eV of the conduction edge, three of 13 from there to 0.7, and seven of nine at +1 within 0.6, but none of 13 deeper forms. With electrons kept at the defect, 39 levels moved by 0.05 eV (root mean square; 4% of that gap), and 81 formation energies by 0.06, but 20 others, in which more than five atoms move over 0.5 Å, by 0.18 (15%). At the same structures, 16 r²SCAN levels differed in VASP by 0.04 eV, and 40 formation energies by 0.07 (root mean squares; 3 and 5% of the gap). From each method's conduction edge, 29 levels lay on average 0.57 eV higher in r²SCAN than in the RPA with G₀W₀'s edge, and 0.40 higher in HSE06 (19 and 14% of G₀W₀'s gap). DD-PBE0's and HISS's differed from the RPA's by 2 and 5% of it (root mean squares), though their gaps are 17% wider. Where the ionised vacancy barely stays at its site, how far it settles depends on the search. ", "lab_check": "We found no measured thermodynamic level or formation energy of this defect in an amorphous film, so those and their trends with composition are unchecked. In crystalline ZnO, each method makes the vacancy deep, with no stable +1 charge, as is observed. Its filled level's depth there was 32% (1.0 eV) less than its absorption peak's energy in HSE06, which misses our bar of 0.8 eV, and 9 to 11% less in DD-PBE0 and HISS. With no bar set, 53 neutral vacancies' filled levels in amorphous InGaZnO₄ were compared with the mean optical depths of states in two sorts of transistor, which were put down to vacancies only by comparison with DFT. On average HSE06's were 17 and 31% too shallow, DD-PBE0's 36 and 13% too deep, and HISS's within 15%. HSE06's gap of amorphous InGaZnO₄ is 21% under measured ones, and DD-PBE0's and HISS's are 8 to 9% over.", "cell": {"atoms": "In12 Ga12 Zn48 O84", "side_Å": 12.52, "film's_density_g/cm³": 5.7}, "site": "cell 4, site 118 (GaZn2), an O that was chosen at random, apart from its cell's others", "that_O_in_the_perfect_film": {"its_metals_(and_how_many_O_each_has)": "Ga at 1.82 Å (4 O), Zn at 1.89 Å (4 O), Zn at 1.92 Å (4 O)", "Bader_charge_e": -1.29, "electron's_potential_energy_over_the_mean_at_O_eV": 0.26, "atoms_within_3.5_Å_xyz": "O 0.00 0.00 0.00; Ga 0.35 -1.65 0.69; Zn 1.62 0.62 -0.75; Zn -1.61 0.99 -0.34; O -2.76 -0.61 -0.59; O 2.00 -1.63 1.44; O 0.45 -3.03 -0.58; O -0.90 -2.46 1.75; O 1.41 2.48 -1.39; O 2.19 -0.65 -2.30; Zn 1.09 -2.28 -2.22; O 3.40 0.75 0.00"}, "cell's_gap_eV": {"r²SCAN": 1.25, "HSE06": 2.41, "DD-PBE0": 3.32, "HISS": 3.31, "HSE06, relaxed": 2.46}, "calculated_static_permittivity_in_the_correction": 12.2, "charges": [{"charge": "+2", "starting_structures": "27, of which 3 went to another place or bonding", "has_settled_at_another_O_site": {"its_metals_(and_how_many_O_each_has)": "Zn at 1.96 Å (4 O), Zn at 1.98 Å (4 O), In at 2.08 Å (5 O), Zn at 2.11 Å (4 O)", "Bader_charge_e": -1.28, "electron's_potential_energy_over_the_mean_at_O_eV": 0.27}, "from_the_chosen_site_Å": 3.55, "film's_change": {"furthest_move": "O by 3.64 Å", "move_over_0.5_Å": "2 O and 3 Zn", "bonds_broken": "1 In–O and 4 Zn–O", "bonds_made": "1 In–O, 1 Ga–O and 3 Zn–O"}, "atoms_within_3.5_Å_xyz": "O -1.25 1.41 -0.01; In 0.55 1.29 1.42; Zn -2.25 -0.11 0.77; Zn -0.47 1.60 -1.78; Zn 1.27 -1.38 -1.59; O 0.71 0.16 -2.48; O 2.00 1.71 -0.04; O -1.37 0.24 2.40; O 1.55 -0.14 2.56; O -0.08 -2.75 -1.41; Zn -1.89 -1.92 -1.57; Zn 0.08 -1.35 2.90; O -0.48 -2.78 1.73", "formation_energy_eV": {"r²SCAN": 3.05, "HSE06": 3.43, "DD-PBE0": 4.26, "HISS": 4.56, "HSE06, relaxed": 3.47}, "of_which_the_images'_correction_in_r²SCAN_eV": 0.48, "a_lower_form_one_hop_away": {"hop": "the vacancy moves", "barrier_in_r²SCAN_eV": 0.91, "formation_energy_eV": {"r²SCAN": 2.85, "HSE06": 3.17, "DD-PBE0": 3.99, "HISS": 4.23, "HSE06, relaxed": 3.2}}, "formation_energy_at_the_chosen_site,_before_it_settles_eV": {"r²SCAN": 3.98, "HSE06": 4.43, "DD-PBE0": 5.28, "HISS": 5.72, "HSE06, relaxed": 4.46}}, {"charge": "+1", "starting_structures": "4, of which 1 gave electrons to the conduction band", "trapped_electrons": {"of_the_highest_filled_level": "Ga with 3 O has 22% (and gains 0.47 e), Zn with 3 O has 17% (and gains 0.24 e)", "closest_of_those_metals": "Ga–Zn at 2.80 Å, against 2.97 in the perfect film"}, "film's_change": {"furthest_move": "Zn by 0.60 Å", "move_over_0.5_Å": "1 Zn", "bonds_broken": "1 Zn–O", "bonds_made": "1 Zn–O"}, "trapped_electrons'_Kohn–Sham_level_eV": {"r²SCAN": -0.97, "HSE06": -1.67, "DD-PBE0": -2.52, "HISS": -2.33, "HSE06, relaxed": -1.58}, "formation_energy_eV": {"r²SCAN": 4.49, "HSE06": 4.67, "DD-PBE0": 5.11, "HISS": 5.47, "HSE06, relaxed": 4.69}, "of_which_the_images'_correction_in_r²SCAN_eV": 0.13}, {"charge": "0", "starting_structures": "28, of which 6 gave electrons to the conduction band", "trapped_electrons": {"of_the_highest_filled_level": "Zn with 3 O has 14% (and gains 0.47 e), Ga with 3 O has 14% (and gains 0.59 e), Zn with 3 O has 9% (and gains 0.22 e)", "closest_of_those_metals": "Zn–Ga at 2.51 Å, against 2.97 in the perfect film"}, "film's_change": {"furthest_move": "Zn by 0.67 Å", "move_over_0.5_Å": "1 Zn", "bonds_broken": "1 Zn–O", "bonds_made": "1 Zn–O"}, "atoms_within_3.5_Å_xyz": "Zn 1.29 0.53 -0.65; Ga 0.39 -1.48 0.56; Zn -1.49 0.98 -0.34; O -2.68 -0.55 -0.59; O -0.85 -2.33 1.66; O 1.96 -1.70 1.49; O 1.34 2.39 -1.35; O 0.48 -2.99 -0.59; O 2.15 -0.63 -2.27; O 3.17 0.69 -0.01; Zn 1.13 -2.31 -2.25; O -2.61 2.11 0.86; O -1.93 2.31 -1.74", "trapped_electrons'_Kohn–Sham_level_eV": {"r²SCAN": -1.03, "HSE06": -1.76, "DD-PBE0": -2.6, "HISS": -2.36, "HSE06, relaxed": -1.71}, "formation_energy_eV": {"r²SCAN": 3.85, "HSE06": 3.77, "DD-PBE0": 3.83, "HISS": 4.28, "HSE06, relaxed": 3.76}}], "level_(+2/0)_from_the_conduction_edge_eV": {"r²SCAN": 0.4, "HSE06": 0.17, "DD-PBE0": -0.21, "HISS": -0.14, "HSE06, relaxed": 0.15}, "that_level_with_the_lower_forms_one_hop_away_eV": {"r²SCAN": 0.5, "HSE06": 0.3, "DD-PBE0": -0.08, "HISS": 0.03, "HSE06, relaxed": 0.28}, "stable_charge_at_the_conduction_edge,_before_any_hop": {"r²SCAN": "+2", "HSE06": "+2", "DD-PBE0": "0", "HISS": "0", "HSE06, relaxed": "+2"}, "those_methods_agree_on_it": false, "levels_with_every_charge_at_the_chosen_site_eV": {"(+2/0)": {"r²SCAN": -0.07, "HSE06": -0.33, "DD-PBE0": -0.72, "HISS": -0.72, "HSE06, relaxed": -0.35}, "(+2/+1)": {"r²SCAN": 0.5, "HSE06": 0.24, "DD-PBE0": -0.17, "HISS": -0.25, "HSE06, relaxed": 0.23}, "(+1/0)": {"r²SCAN": -0.64, "HSE06": -0.91, "DD-PBE0": -1.28, "HISS": -1.19, "HSE06, relaxed": -0.93}}, "correlation_energy_U_there,_the_second_electron's_level_less_the_first's_eV": {"r²SCAN": -1.14, "HSE06": -1.15, "DD-PBE0": -1.11, "HISS": -0.93, "HSE06, relaxed": -1.16}, "notes": ["In HISS, the other charge is the stable one after that hop."], "note_on_the_runs": "A run of rough relaxations has up to four, with the time of all and the steps of the longest.", "run_times": ["rough r²SCAN relaxations of a search, in our DFT code, 33 runs (155 to 156 atoms): 45 to 594 s each on 8 vCPUs (AMD EPYC, Intel Xeon).", "relaxations with a learned potential, and not DFT, 2 runs (155 atoms): 5 s each on one shared H100.", "r²SCAN relaxation and single point, in our DFT code, 6 runs (155 to 156 atoms): 195 to 356 s each on 8 vCPUs (AMD EPYC).", "single points in HSE06, DD-PBE0, HISS, with the search for lower states, in our DFT code, 5 runs (155 to 156 atoms): 35 to 163 s each on one H200.", "HSE06 relaxation and single point, in our DFT code, 5 runs (155 to 156 atoms): 23 to 63 s each on one H200.", "rough r²SCAN relaxations of a search, in our DFT code (155 atoms): 169 s on 4 vCPUs (AMD EPYC).", "the molecule O₂ in each method, in our DFT code (2 atoms): 50 s on one H200.", "r²SCAN force constants by finite differences, in our DFT code (156 atoms): 222 s on 8 vCPUs (AMD EPYC).", "rough r²SCAN relaxations of a search, in our DFT code (156 atoms): 9 s on one H200.", "r²SCAN relaxation and single point, in our DFT code (156 atoms): 16 s on one H200.", "single points in r²SCAN, HSE06, DD-PBE0, HISS, with the search for lower states, in our DFT code (156 atoms): 97 s on one H200.", "single points in HSE06, with the search for lower states, in our DFT code (156 atoms): 31 s on one H200."]}